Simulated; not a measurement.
{"formula": "NiPdTe", "space_group": "Pnma", "property": "surface energy and work function", "of": {"face": "(0 0 1)", "termination": "Te, with Pd at 0.53 Å beneath it as cut"}, "method": {"name": "r²SCAN on a slab", "program": "dft", "known_error": "In our r²SCAN tests, work functions were 0.2 eV too low on average and up to 0.7 (37 faces of 16 crystals), and five elements' mean surface energies within 21% of measurement; compounds' are untested."}, "notes": ["The slab has no spin, so any moment that Ni would take up at the face is left out.", "The surface stress is rough: in our test on one face of a metal, it went from 0.8 to 1.9 N/m with the mesh and the thickness.", "The cut parts a slightly buckled plane of atoms, and a face that ends in the whole plane can have very different values.", "The cut breaks 18.9 Ni–Pd (2.75 to 2.84 Å), 18.9 Pd–Te (2.67 to 2.86 Å) and 6.3 Ni–Te (2.54 Å) bonds per nm², for the two new faces together.", "The slab is bare and stoichiometric. A learned potential (PET-OMat) chose its cut and starting positions, from which r²SCAN relaxed it. A reconstruction may have been missed, and no other thickness was tried.", "The values leave out spin–orbit coupling."], "values": {"surface_energy_J_per_m2": 1.1, "work_function_eV": 4.54, "tensile_surface_stress_averaged_over_directions_N_per_m": 0.0, "outer_atoms_move_out_from_slab_middle_A": {"Te": -0.14}}, "structure": {"cell": {"a": 8.371, "b": 3.802, "c": 6.269}, "sites": [["Ni", "4c", 0.1058, 0.25, 0.011], ["Pd", "4c", 0.4145, 0.25, 0.8464], ["Te", "4c", 0.3441, 0.25, 0.2619]], "relaxed_in": "r²SCAN", "starting_structure": "a calculated one from the Materials Project", "slab": {"atoms": 24, "thickness_A": 12.5, "surface_cell": {"a": 3.8, "b": 8.37, "gamma": 90.0}}}, "ground_state": {"method": "r²SCAN", "program": "dft", "energy_above_hull_meV_per_atom": 28, "magnetic_order": "none"}, "run_times": {"this_property": ["The learned potential PET-OMat, first guess at the structure, which DFT may not use (12 atoms): 7 s on 4 vCPUs (Intel Xeon).", "The learned potential PET-OMat, screening and relaxations of candidate slabs, 3 runs (at most 112 atoms): from 41 s (1 face) to 5.1 min (13 faces) on 16 vCPUs (AMD EPYC), summing to 6.8 min.", "r²SCAN relaxation in a fixed cell, 2 runs (cell with vacuum): 75 s (24 atoms, 60 k-points, 4 steps) and 2.8 min (36 atoms, 24 k-points, 10 steps) on 16 vCPUs (AMD EPYC).", "r²SCAN single point, 2 runs (cell with vacuum): 60 s (24 atoms, 135 k-points) and 4.4 min (36 atoms, 54 k-points) on 16 vCPUs (AMD EPYC).", "r²SCAN single point, 2 runs (12 atoms): 3 s (1,080 k-points) and 4 s (1,026 k-points) on one H100 GPU.", "r²SCAN relaxation in a fixed cell (24 atoms, 50 k-points, cell with vacuum, 5 steps): 49 s on 16 vCPUs (AMD EPYC).", "r²SCAN single point, 2 runs: 22 s (12 atoms, 1,155 k-points) and 42 s (24 atoms, 105 k-points, cell with vacuum) on 16 vCPUs (AMD EPYC).", "Together these used 4.8 vCPU-hours and 7 s of an H100.", "These runs were for 3 cuts of its faces together."]}}